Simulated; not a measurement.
{"formula": "ScPd14Ga", "space_group": "P4/mmm", "property": "optical response and colour of a metal", "method": {"name": "r²SCAN", "program": "dft", "known_error": "In our tests on 21 metals, its reflectance near 633 nm missed the measured one by 4 percentage points in the median, but by 19 to 28 in copper, TiN and AuAl₂, and in an earlier test by 38 in VN."}, "notes": ["The spectrum is that of independent particles, without local fields or spin–orbit coupling. The free electrons' damping isn't calculated, but taken as 0.1 eV. The transitions between bands are smeared by 0.1 eV, and their lifetimes, which would smooth peaks and dips, are left out.", "A reflectance is a flat surface's at normal incidence, and the colour is that of its mirror reflection in daylight. They and ε are means over polarisations. The film is free-standing and has that mean ε, and the sunlight is AM1.5G. The sphere is far smaller than the wavelength, and a value for a range is a mean over photon energy.", "The lowest plasmon is taken as the first energy at which ε₁ rises through zero with an ε₂ under 2, or under 5 if that zero is sharp."], "values": {"unscreened_plasma_energy_of_free_electrons_eV": 4.25, "least_unscreened_plasma_energy_over_polarisations_eV": 3.79, "polarisation_of_plasmon_and_onset": "across c", "lowest_plasmon_eV": null, "interband_onset_eV": null, "reflectance_percent": {"450 nm": 59, "550 nm": 60, "633 nm": 65, "650 nm": 66}, "permittivity_at_633_nm": {"ε1": -9.9, "ε2": 19}, "interband_ε2": {"0.5 eV": 93, "0.75 eV": 66, "1 eV": 46, "1.25 eV": 36, "1.5 eV": 28, "2 eV": 19, "3 eV": 12, "5 eV": 6.0}, "plasmonic_quality_−ε1/ε2_at_633_nm": 0.51, "colour_CIELAB": {"L*": 82, "a*": 2, "b*": 2, "C*": 3}, "sunlight_absorbed_by_an_opaque_piece_percent": 32, "daylight_through_a_10_nm_film_percent": 24, "width_of_hyperbolic_range_eV": 0.0, "absorption_of_a_small_sphere_in_water_um2_per_um3": {"400 to 700 nm": 16, "700 to 1350 nm": 3.9}, "mean_interband_ε2_from_800_to_2500_nm": 51}, "structure": {"cell": {"a": 5.556, "c": 7.796}, "sites": [["Sc", "1a", 0, 0, 0], ["Pd", "1b", 0, 0, 0.5], ["Pd", "1d", 0.5, 0.5, 0.5], ["Pd", "2e", 0, 0.5, 0.5], ["Pd", "2f", 0, 0.5, 0], ["Pd", "8r", 0.2517, 0.2517, 0.2463], ["Ga", "1c", 0.5, 0.5, 0]], "relaxed_in": "r²SCAN", "starting_structure": "a calculated one from the Alexandria database"}, "ground_state": {"method": "r²SCAN", "program": "dft", "energy_above_hull_meV_per_atom": 28, "magnetic_order": "none"}, "notes_on_the_results": {"notes": ["The free electrons' plasma energy is 4.25 eV (4.5 across c and 3.8 along c). The plasmon is given for light polarised across c, where the crystal conducts best. That polarisation's ε₁ first rises through zero at 8.42 eV, but with an ε₂ of 2.2 that is too damped to count as a plasmon. With such a loss a zero counts only if its width is under a fifth of its energy, and this one's width is 6.86 eV. That polarisation has no plasmon up to 24 eV.", "For light polarised across c, the ε₂ of the transitions between bands is already over 1 at 0.3 eV, the lowest energy that is looked at, so no onset is given.", "The absorption of a small sphere of it in water has no strong, clear peak between 0.5 and 5 eV, but rises to 88 μm² per μm³ by 5 eV. The sphere's plasmon needs ε₁ near −3.5 and a small ε₂."]}, "run_times": {"this_property": ["r²SCAN single point with independent-particle optics (16 atoms, 256 k-points, 289 bands, k·p interpolation between the k-points): 4.0 min on 4 vCPUs (AMD EPYC)."]}}